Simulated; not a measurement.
{"formula": "TbAgSe2", "space_group": "I4_1md", "property": "Seebeck coefficient against doping and temperature", "of": {"carriers": "holes"}, "method": {"name": "Boltzmann equation at a constant relaxation time, on HSE06's bands without spin–orbit coupling, as our own script fitted them to its levels and r²SCAN's", "program": "Our DFT code and BoltzTraP2 26.3.1", "known_error": "In our tests on 16 doped crystals with gaps under 1 eV in r²SCAN, it missed 66 measured coefficients by 20 μV/K in the median, and nine in ten by under 70. Those tests were with spin–orbit coupling."}, "notes": ["BoltzTraP2 interpolated the bands from 142 k-points that symmetry leaves distinct, and misses further points near the edges by about 4 meV.", "Each mass is that of one parabolic band with as many holes and the same conductivity or Seebeck coefficient.", "While one sign of carrier conducts, the coefficient depends on how the relaxation time changes with energy, and not on its length. The second set of values has scattering in proportion to the density of states, which in doped crystals missed measurements by more, nearly always falling short, and sometimes had the wrong sign.", "The highest power factor is sought among the dopings of 10¹⁷ to 10²¹ per cm³ that give the coefficient the carriers' own sign, and leave the Fermi level within 0.5 eV of the gap.", "Doping only moves the Fermi level in the static crystal's bands, which is crude at 10²¹ per cm³. Phonon drag and polarons are left out, and whether the crystal can be so doped or so heated isn't calculated.", "The remaining notes are on the crystal's structure and ground state.", "Tb is calculated as trivalent, with its 4f electrons held in the core, so their moment and levels are left out. Its PAW file is pslibrary's, regenerated with an added f projector that was set by agreement with VASP.", "r²SCAN puts Cu's and Ag's filled d levels too high, so such a compound's gap is typically 0.6 to 1.1 eV too narrow, and can close."], "caution": "Some of these results are doubtful; see the notes after them.", "structure": {"cell": {"a": 5.677, "c": 12.34}, "sites": [["Ag", "4a", 0, 0, 0], ["Tb", "4a", 0, 0, 0.4642], ["Se", "4a", 0, 0, 0.2293], ["Se", "4a", 0, 0, 0.6956]], "relaxed_in": "r²SCAN", "starting_structure": "a calculated one from the Materials Project"}, "values": {"net_doping_per_cm3": [1e+18, 1e+19, 1e+20, 1e+21], "seebeck_coefficient_microvolt_per_K": {"300 K": [552, 355, 168, 31], "600 K": [628, 429, 234, 61], "900 K": [666, 468, 271, 86]}, "seebeck_coefficient_with_scattering_by_density_of_states_microvolt_per_K": {"300 K": [503, 308, 140, 27], "600 K": [602, 405, 215, 54], "900 K": [647, 451, 256, 76]}, "seebeck_coefficient_by_axis_microvolt_per_K": {"a": {"300 K": [554, 357, 170, 31], "600 K": [629, 431, 235, 61], "900 K": [668, 470, 272, 86]}, "c": {"300 K": [494, 296, 102, -2], "600 K": [553, 354, 156, 2], "900 K": [584, 389, 191, 16]}}, "conductivity_over_relaxation_time_1e18_per_ohm_m_s": {"300 K": [0.063, 0.63, 6.1, 55], "600 K": [0.06, 0.6, 5.9, 54], "900 K": [0.058, 0.58, 5.7, 53]}, "conductivity_over_relaxation_time_by_axis_1e18_per_ohm_m_s": {"a": {"300 K": [0.09, 0.9, 8.9, 82], "600 K": [0.088, 0.88, 8.7, 81], "900 K": [0.085, 0.85, 8.5, 79]}, "c": {"300 K": [0.0077, 0.075, 0.56, 0.96], "600 K": [0.0043, 0.042, 0.35, 0.94], "900 K": [0.0029, 0.028, 0.25, 0.9]}}, "undoped_seebeck_coefficient_microvolt_per_K": {"900 K": -121}, "undoped_seebeck_coefficient_with_scattering_by_density_of_states_microvolt_per_K": {"900 K": -736}, "undoped_seebeck_coefficient_by_axis_microvolt_per_K": {"a": {"900 K": 135}, "c": {"900 K": -845}}, "undoped_conductivity_over_relaxation_time_1e18_per_ohm_m_s": {"900 K": 0.001}, "undoped_conductivity_over_relaxation_time_by_axis_1e18_per_ohm_m_s": {"a": {"900 K": 0.0011}, "c": {"900 K": 0.00078}}, "undoped_carriers_of_each_sign_per_cm3": {"900 K": 6900000000000000.0}, "fermi_level_below_the_valence_band_top_eV": {"300 K": [-0.1, -0.04, 0.03, 0.25], "600 K": [-0.26, -0.14, 0.0, 0.25], "900 K": [-0.43, -0.25, -0.06, 0.24]}, "conductivity_mass_in_electron_masses": {"300 K": [0.45, 0.45, 0.46, 0.51], "600 K": [0.47, 0.47, 0.48, 0.52], "900 K": [0.49, 0.49, 0.49, 0.53]}, "seebeck_mass_in_electron_masses": {"300 K": [1.6, 1.6, 1.6, 1.0], "600 K": [1.4, 1.4, 1.4, 1.0], "900 K": [1.3, 1.3, 1.2, 1.0]}, "highest_power_factor_over_relaxation_time_1e10_W_per_m_K2_s": {"300 K": 18, "600 K": 37, "900 K": 54}, "doping_at_that_power_factor_per_cm3": {"300 K": 1e+20, "600 K": 2e+20, "900 K": 3e+20}, "seebeck_coefficient_at_that_power_factor_microvolt_per_K": {"300 K": 151, "600 K": 164, "900 K": 168}, "gap_of_these_bands_eV": 1.43}, "ground_state": {"method": "r²SCAN", "program": "our DFT code", "energy_above_hull_meV_per_atom": 39, "magnetic_order_without_4f_moments": "none"}, "repeats": [{"of": "Boltzmann transport at a constant relaxation time", "report": ["The f projector that our DFT code uses for Tb was set by agreement with VASP, so the two codes aren't wholly independent here. The interpolation, the sums and what is assumed of the scattering are the same for both codes.", "The bands then have a gap of 1.42 eV.", "At the same dopings, the Seebeck coefficients in μV/K are 551, 354, 168 and 31 at 300 K; 628, 429, 234 and 61 at 600 K; 667, 468, 271 and 86 at 900 K.", "Undoped, the coefficient is −100 at 900 K.", "The doped conductivities over the relaxation time, in 10¹⁸/(Ω m s), are 0.063, 0.62, 6.1 and 55 at 300 K; 0.06, 0.6, 5.9 and 54 at 600 K; 0.058, 0.58, 5.7 and 53 at 900 K."], "run_times": {"this_calculation": ["Our DFT code, HSE06 single point with band energies, 6 runs (8 atoms, 16 k-points): from 33 s to 77 s (both of those: bands at 6 k-points) on 16 vCPUs, summing to 5.6 min.", "BoltzTraP2, band interpolation and Boltzmann transport (8 atoms, 8 bands, 142 irreducible k-points): 9 s on 4 vCPUs (AMD EPYC).", "BoltzTraP2, band interpolation and search for valleys (8 atoms, 8 bands, 142 irreducible k-points): 8 s on 4 vCPUs (AMD EPYC)."]}}], "notes_on_the_results": {"notes": ["The bands are r²SCAN's, corrected by a fit to HSE06's own levels at 56 k-points. Near the edges the fit misses a point that is left out of it by about 1 meV, on average.", "The bands have a gap of 1.43 eV, against a gap of 0.99 eV in r²SCAN. The 4f electrons of Tb are held in the core. That leaves out their moments, which would scatter the carriers, and their levels, which may lie in the gap and trap them.", "Within 0.3 eV of their top, the valence bands have maxima at the zone-boundary point k = (0.5, 0.5, 0) (2 valleys, shared by 2 bands). Here k is in the reciprocal axes of the conventional cell. Valleys with a barrier of under 15 meV between them count as one.", "These bands leave out spin–orbit coupling, which our DFT code can't give with the PAW files that we made to hold 4f in the core. It would change the coefficient wherever it splits or moves a band's edge, and may well split the holes', which several bands share. In VASP's r²SCAN, the bands have a gap of 0.97 eV with it, and a gap of 0.98 eV without.", "The undoped values hang on the gap, and the coefficient above all on the assumption that electrons and holes have the same relaxation time. At 900 K they hold only for a perfect crystal, since a real one's defects can outnumber so few carriers. At 300 and 600 K the gap is too wide for the sums to give them.", "The values without an axis are for grains of all orientations side by side. It can conduct under 5% as well along c as it does at best, so the coefficient there is of little use, and a few carriers of the other sign can set it.", "The remaining notes are on the crystal's structure and ground state.", "The crystal's relaxation moved far from the starting structure.", "The crystal lies 39 meV per atom above another structure of this formula, one built by analogy with a form of TbAgTe₂, in space group P-42_1m."]}, "run_times": {"this_property": ["Our DFT code, r²SCAN single point with band energies, 5 runs (8 atoms, 75 k-points): from 17 s (bands at 8 k-points) to 51 s (bands at 93 k-points) on 4 vCPUs (Intel Xeon), summing to 2.6 min.", "Our DFT code, HSE06 single point with band energies, 2 runs (8 atoms, 32 k-points, light settings): 3.6 min (bands at 20 k-points) and 3.9 min (bands at 28 k-points) on 16 vCPUs (Intel Xeon).", "BoltzTraP2, band interpolation and Boltzmann transport (8 atoms, 8 bands, 142 irreducible k-points): 8 s on 4 vCPUs (AMD EPYC).", "BoltzTraP2, band interpolation and search for valleys (8 atoms, 8 bands, 142 irreducible k-points): 6 s on 4 vCPUs (AMD EPYC)."]}}